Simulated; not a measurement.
{"material": "amorphous SiO₂/largely crystalline HfO₂ with an oxide layer of 75% Zr and 25% Mg", "family": "dipole layers between amorphous silica and largely crystalline hafnia", "design": {"dopant": "Mg", "codopant": "Zr", "share": 75}, "added_cations_1e14_per_cm2": {"Mg": 1.81, "Zr": 5.44}, "method": "Learned potentials made this structure. NEP89 quenched the two films, and PET-MAD relaxed them, and then, with every mass set to 25 u, melted the middle of the stack at 5000 K, held it at 3200 K for 4.5 ps, cooled it to 1400 K in 9 ps and then to 100 K, and relaxed it. r²SCAN at 500 eV (PAW, Γ point, dipole correction) then relaxed it for up to 12 steps, towards 0.12 eV/Å. Atoms tagged 0 stayed where the potentials put them, and those tagged 2 moved as one body. The undoped stacks' and crystalline oxides' values were calculated beforehand in the DFT code, with the same PAW files. A threshold shift is the vacuum step of a blank, which is the same stack with a layer of HfO₂, less this stack's.", "check_against_measurements": "This method missed its check: for six elements, differences between mean shifts were 0.32 V off, where 0.25 was allowed and predicting no change gives 0.44. That supports a large change's direction, and not its size. The other quantities are unchecked. No measured shift was compared for Zr.", "limits": "There is no silicon channel, gate metal or fixed charge, and the layer was put at the interface by hand. The potentials have no explicit long-range electrostatics. PET-MAD's energies favour large dipoles more than r²SCAN's do, so it probably exaggerates differences between layers. The slab's free faces can set its gap. The melt's height is fixed by an assumed volume for each oxide, which the added thickness mostly repeats.", "note": "This is one small glass. Its step scatters from glass to glass by 0.6 to 1.2 V, depending on the layer, so only the mean of many is a prediction. A state's shares are as the DFT code divides it among the atoms, and another division would give other shares.", "zero_of_the_shifts": "The blank only adds HfO₂ to HfO₂, which should shift nothing, yet its vacuum step lies 0.26 ± 0.05 V from that of the stack with no layer, for an unknown cause. So the zero of these shifts is unsure by about that much, and those from the blank were mostly more negative than the measured ones. This layer's mean shift is negative from the blank and positive from the stack with no layer, so the calculation doesn't show which way it moves a threshold.", "threshold_shift_of_all_cells_V": {"mean": -0.092, "standard_error": 0.061, "cells": 128, "mean_from_the_stack_with_no_layer": 0.173}, "r2SCAN": {"vacuum_step_hafnia_less_silica_eV": -1.617, "slab_gap_eV": 4.064, "highest_filled_state_shares": {"Si": 0.03, "O": 0.95, "Hf": 0.0, "Zr": 0.01, "Mg": 0.01}, "lowest_empty_state_shares": {"Si": 0.0, "O": 0.4, "Hf": 0.59, "Zr": 0.01, "Mg": 0.0}, "threshold_shift_V": -0.525, "largest_force_left_eV_per_angstrom": 0.052, "dopants": {"Mg": {"effective_coordination_number": 4.58, "oxygen_bond_angstrom": 2.012, "share_of_its_oxygens_on_Si": 0.5, "share_of_its_oxygens_on_Hf": 0.3}, "Zr": {"effective_coordination_number": 4.92, "oxygen_bond_angstrom": 2.072, "share_of_its_oxygens_on_Si": 0.5, "share_of_its_oxygens_on_Hf": 0.42}}, "Si_O_Si_bridges": 41, "oxygens_on_one_Si": 14, "O_O_bonds": 0}, "structure_from_the_learned_potentials": {"cell_angstrom": [10.5, 10.5, 29.0], "elements": "Si Si O O O Si O Si Si O O Si O O Si O O O O O O Si O O Si Si Si Si O O O Si O O O O Si O Si O O O O O Si O O O Si O O Si O Si O O Si O O O Si O Si O O O O O Si O Si O Hf O Hf O O O O O O O O O Hf Hf Hf Hf O O O O O O O Hf Hf Hf O O O O O Hf Hf O O O O Hf O Hf O O O Hf O Hf Hf O Hf O O Hf O O O O Hf Hf Hf O Hf O O O O O Hf O Hf O O O O O Zr O Zr Mg O O O O O O Zr O O Zr O O Zr Zr O Mg", "tags": "1101001110111000010010110100001001100010000000110111110001011111001110111111111111212121212221121122212222212222121221221212122121211121211112221111111111111111111111", "positions_angstrom": [[10.232, 5.703, 13.548], [5.766, 7.539, 9.706], [6.332, 1.3, 5.352], [5.349, 0.781, 12.357], [5.314, 8.679, 8.559], [4.929, 1.329, 6.206], [3.824, 9.132, 12.809], [7.781, 3.796, 10.72], [2.718, 9.148, 14.077], [9.841, 3.925, 7.079], [9.291, 3.402, 11.199], [6.822, 7.736, 15.092], [1.041, 2.39, 11.578], [1.359, 10.039, 5.599], [8.41, 9.022, 7.546], [3.289, 8.158, 5.779], [5.456, 6.79, 6.575], [7.024, 5.112, 11.245], [3.045, 9.826, 7.792], [9.927, 9.384, 7.117], [4.51, 6.468, 10.131], [8.284, 3.799, 7.541], [2.943, 3.018, 13.492], [7.565, 1.435, 13.579], [10.483, 0.13, 6.244], [0.35, 8.307, 12.304], [7.74, 1.018, 6.126], [6.879, 6.454, 7.27], [4.402, 2.863, 6.286], [0.426, 1.409, 7.114], [9.683, 0.96, 10.077], [3.821, 6.833, 6.558], [3.861, 0.31, 5.515], [9.482, 3.278, 16.214], [3.347, 5.832, 12.46], [8.003, 7.577, 6.941], [0.567, 2.962, 7.505], [3.082, 6.84, 8.036], [10.369, 2.412, 10.488], [7.867, 2.301, 7.113], [8.279, 9.181, 9.138], [9.19, 0.723, 5.373], [6.716, 6.516, 8.889], [3.444, 5.372, 5.932], [4.472, 10.071, 8.565], [1.948, 3.514, 6.931], [9.358, 0.213, 16.143], [4.185, 10.301, 10.187], [2.856, 9.693, 6.161], [9.894, 7.217, 13.033], [0.858, 5.152, 12.406], [3.397, 5.762, 9.176], [6.176, 7.799, 11.225], [1.866, 1.944, 12.878], [8.104, 3.951, 9.132], [0.556, 2.949, 9.123], [3.469, 4.04, 6.881], [2.988, 7.756, 14.952], [7.447, 10.14, 6.908], [8.08, 6.829, 15.457], [6.907, 1.196, 12.096], [2.326, 2.506, 16.396], [1.986, 6.002, 11.577], [1.454, 7.513, 11.393], [3.98, 4.497, 8.386], [5.157, 0.792, 7.739], [2.161, 5.362, 10.103], [7.626, 10.457, 11.34], [4.06, 10.444, 11.831], [7.414, 4.981, 6.845], [8.9, 10.065, 10.433], [9.948, 9.196, 11.31], [7.812, 6.537, 19.464], [5.832, 7.886, 16.423], [7.57, 1.199, 19.482], [5.981, 5.31, 19.497], [9.358, 0.028, 19.341], [6.897, 2.48, 11.113], [7.842, 8.092, 18.115], [0.603, 5.512, 14.872], [7.64, 2.642, 18.101], [9.394, 2.482, 20.005], [2.412, 9.482, 23.639], [5.858, 7.799, 19.861], [2.41, 2.797, 22.114], [2.391, 3.754, 18.149], [5.91, 8.046, 22.12], [9.453, 9.356, 17.751], [4.16, 6.643, 21.634], [5.903, 2.546, 19.97], [9.412, 9.478, 23.644], [7.66, 9.165, 21.827], [2.41, 1.421, 23.586], [9.464, 7.738, 20.033], [2.406, 10.492, 19.811], [4.162, 0.132, 23.211], [2.343, 9.092, 18.352], [9.454, 3.813, 18.372], [2.411, 6.672, 23.589], [0.661, 9.165, 21.824], [0.664, 6.644, 21.633], [5.745, 6.898, 14.164], [0.66, 3.915, 21.821], [5.911, 2.798, 22.114], [7.662, 0.131, 23.212], [2.408, 4.23, 23.64], [7.659, 6.645, 21.633], [4.336, 2.51, 17.995], [4.16, 1.394, 21.63], [7.661, 5.381, 23.213], [0.663, 1.393, 21.628], [9.411, 2.797, 22.114], [2.455, 5.265, 19.72], [5.912, 4.226, 23.643], [5.904, 10.494, 19.752], [4.16, 5.381, 23.215], [7.662, 1.393, 21.629], [5.908, 9.039, 18.231], [0.662, 5.381, 23.212], [9.411, 6.668, 23.587], [0.672, 1.131, 19.545], [4.161, 3.916, 21.826], [2.373, 7.81, 19.962], [9.411, 8.047, 22.118], [0.931, 0.01, 17.694], [4.164, 9.168, 21.822], [9.411, 1.417, 23.582], [2.729, 0.752, 12.228], [2.412, 8.048, 22.117], [4.209, 1.169, 19.542], [0.662, 0.132, 23.21], [5.687, 4.227, 13.216], [4.126, 6.343, 19.496], [2.427, 2.536, 19.857], [5.91, 9.475, 23.648], [2.819, 10.333, 15.146], [9.412, 4.228, 23.641], [0.545, 2.494, 18.104], [5.953, 3.841, 18.115], [6.279, 4.114, 16.002], [0.632, 6.456, 19.492], [5.912, 1.416, 23.581], [7.662, 3.916, 21.824], [5.908, 6.667, 23.589], [0.571, 7.991, 17.991], [5.48, 1.476, 15.464], [4.192, 6.652, 15.979], [0.699, 4.988, 17.986], [0.444, 1.713, 16.02], [2.213, 4.815, 14.016], [8.859, 4.857, 13.705], [4.098, 5.095, 17.747], [7.15, 9.264, 14.703], [7.972, 5.195, 17.738], [1.206, 9.1, 13.429], [4.113, 10.256, 17.892], [7.347, 0.58, 15.377], [3.741, 4.898, 15.197], [7.215, 10.496, 17.565], [8.177, 4.799, 15.569], [9.422, 5.258, 19.814], [0.8, 1.679, 14.087], [4.802, 3.283, 14.552], [5.511, 6.03, 12.222], [3.844, 7.663, 17.894], [3.747, 1.012, 16.35]]}, "structure_after_r2SCAN": {"cell_angstrom": [10.5, 10.5, 29.0], "elements": "Si Si O O O Si O Si Si O O Si O O Si O O O O O O Si O O Si Si Si Si O O O Si O O O O Si O Si O O O O O Si O O O Si O O Si O Si O O Si O O O Si O Si O O O O O Si O Si O Hf O Hf O O O O O O O O O Hf Hf Hf Hf O O O O O O O Hf Hf Hf O O O O O Hf Hf O O O O Hf O Hf O O O Hf O Hf Hf O Hf O O Hf O O O O Hf Hf Hf O Hf O O O O O Hf O Hf O O O O O Zr O Zr Mg O O O O O O Zr O O Zr O O Zr Zr O Mg", "tags": "1101001110111000010010110100001001100010000000110111110001011111001110111111111111212121212221121122212222212222121221221212122121211121211112221111111111111111111111", "positions_angstrom": [[10.148, 5.692, 13.423], [5.766, 7.542, 9.691], [6.332, 1.3, 5.352], [5.308, 0.793, 12.338], [5.314, 8.679, 8.559], [4.929, 1.329, 6.206], [3.818, 9.095, 12.768], [7.753, 3.787, 10.701], [2.689, 9.067, 14.009], [9.841, 3.925, 7.079], [9.245, 3.359, 11.203], [6.803, 7.71, 14.947], [1.006, 2.349, 11.513], [1.359, 10.039, 5.599], [8.41, 9.022, 7.546], [3.289, 8.158, 5.779], [5.456, 6.79, 6.575], [7.014, 5.118, 11.21], [3.045, 9.826, 7.792], [9.927, 9.384, 7.117], [4.504, 6.459, 10.107], [8.284, 3.799, 7.541], [2.875, 2.976, 13.384], [7.552, 1.477, 13.484], [10.483, 0.13, 6.244], [0.312, 8.299, 12.234], [7.74, 1.018, 6.126], [6.879, 6.454, 7.27], [4.402, 2.863, 6.286], [0.426, 1.409, 7.114], [9.623, 0.972, 10.016], [3.821, 6.833, 6.558], [3.861, 0.31, 5.515], [9.419, 3.206, 16.022], [3.276, 5.808, 12.391], [8.003, 7.577, 6.941], [0.567, 2.962, 7.505], [3.082, 6.84, 8.036], [10.321, 2.401, 10.45], [7.867, 2.301, 7.113], [8.279, 9.181, 9.138], [9.19, 0.723, 5.373], [6.716, 6.516, 8.889], [3.444, 5.372, 5.932], [4.472, 10.071, 8.565], [1.948, 3.514, 6.931], [9.308, 0.134, 15.977], [4.19, 10.298, 10.173], [2.856, 9.693, 6.161], [9.83, 7.214, 12.929], [0.78, 5.142, 12.299], [3.384, 5.758, 9.16], [6.154, 7.797, 11.212], [1.828, 1.88, 12.789], [8.104, 3.951, 9.132], [0.556, 2.949, 9.123], [3.469, 4.04, 6.881], [2.94, 7.641, 14.817], [7.447, 10.14, 6.908], [8.058, 6.796, 15.305], [6.859, 1.209, 12.029], [2.281, 2.446, 16.214], [1.925, 5.993, 11.504], [1.403, 7.507, 11.31], [3.98, 4.497, 8.386], [5.157, 0.792, 7.739], [2.122, 5.352, 10.038], [7.571, 10.461, 11.29], [4.048, 10.414, 11.804], [7.414, 4.981, 6.845], [8.865, 10.083, 10.408], [9.928, 9.25, 11.294], [7.78, 6.475, 19.253], [5.812, 7.862, 16.266], [7.539, 1.139, 19.264], [5.961, 5.259, 19.305], [9.321, -0.028, 19.118], [6.828, 2.482, 11.034], [7.809, 8.057, 17.939], [0.489, 5.482, 14.76], [7.602, 2.588, 17.887], [9.354, 2.421, 19.793], [2.381, 9.411, 23.421], [5.813, 7.738, 19.664], [2.379, 2.727, 21.895], [2.36, 3.692, 17.95], [5.878, 7.976, 21.901], [9.44, 9.265, 17.554], [4.129, 6.572, 21.415], [5.869, 2.492, 19.755], [9.38, 9.407, 23.426], [7.629, 9.094, 21.608], [2.378, 1.35, 23.368], [9.447, 7.687, 19.809], [2.367, 10.424, 19.594], [4.131, 0.061, 22.993], [2.319, 9.036, 18.12], [9.419, 3.763, 18.174], [2.38, 6.601, 23.37], [0.629, 9.094, 21.605], [0.632, 6.573, 21.414], [5.714, 6.832, 14.064], [0.629, 3.844, 21.602], [5.879, 2.727, 21.895], [7.63, 0.06, 22.994], [2.377, 4.159, 23.422], [7.628, 6.574, 21.415], [4.296, 2.442, 17.8], [4.128, 1.323, 21.411], [7.63, 5.31, 22.994], [0.632, 1.322, 21.41], [9.38, 2.726, 21.895], [2.421, 5.2, 19.519], [5.881, 4.155, 23.424], [5.88, 10.437, 19.582], [4.129, 5.311, 22.996], [7.631, 1.322, 21.411], [5.877, 8.994, 18.056], [0.63, 5.31, 22.993], [9.38, 6.597, 23.368], [0.632, 1.059, 19.337], [4.13, 3.845, 21.607], [2.348, 7.752, 19.74], [9.38, 7.976, 21.899], [0.892, -0.041, 17.492], [4.133, 9.097, 21.604], [9.38, 1.346, 23.364], [2.692, 0.683, 12.168], [2.381, 7.977, 21.898], [4.176, 1.098, 19.341], [0.63, 0.061, 22.991], [5.61, 4.175, 13.081], [4.091, 6.288, 19.294], [2.392, 2.467, 19.648], [5.879, 9.405, 23.429], [2.786, 10.208, 15.119], [9.38, 4.157, 23.422], [0.504, 2.444, 17.917], [5.909, 3.783, 17.937], [6.213, 4.089, 15.838], [0.609, 6.395, 19.273], [5.881, 1.345, 23.362], [7.63, 3.845, 21.605], [5.877, 6.596, 23.37], [0.554, 7.927, 17.775], [5.44, 1.446, 15.325], [4.193, 6.575, 15.816], [0.669, 4.928, 17.785], [0.382, 1.626, 15.884], [2.116, 4.771, 13.927], [8.772, 4.846, 13.536], [4.085, 5.028, 17.581], [7.099, 9.238, 14.527], [7.934, 5.151, 17.553], [1.176, 9.05, 13.375], [4.096, 10.193, 17.72], [7.306, 0.548, 15.241], [3.656, 4.824, 15.085], [7.15, 10.466, 17.382], [8.118, 4.742, 15.396], [9.393, 5.205, 19.612], [0.759, 1.558, 13.97], [4.729, 3.229, 14.415], [5.457, 5.994, 12.138], [3.815, 7.599, 17.69], [3.726, 0.972, 16.203]]}, "run_times": ["melt and quench of 2 cells with the learned potential PET-MAD, 64 runs (166 atoms): 2,265 to 5,915 s each on 4 vCPUs (AMD EPYC, Intel Xeon).", "r²SCAN relaxation, 128 runs (166 atoms): 116 to 1,186 s each on 16 vCPUs (AMD EPYC, Intel Xeon).", "HSE06 single point, 4 runs (166 atoms): 663 to 795 s each on 16 vCPUs (AMD EPYC, Intel Xeon)."]}